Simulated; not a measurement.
{"formula": "Y3Pt2AgIn3", "space_group": "P-62m", "property": "orbital make-up of the electronic states", "method": {"name": "r²SCAN, with Löwdin's projections of the states", "program": "our DFT code", "known_error": "In our tests on 61 crystals, our DFT code and VASP agreed within 0.05 eV on a centre and 1 point on a share nine times in ten, but another choice of orbitals often changes a share by 10 to 60% of itself, and typically moves a centre by 0.1 eV, or by 0.3 for an early metal's d and 0.7 for a metal's p."}, "notes": ["Our DFT code projects the states on free atoms' orbitals, made orthogonal by Löwdin's method, and our own script averages over energy, so counts and shares are approximate.", "A shell's centre is the mean energy of the middle 80% of its filled states, over all its element's atoms, and its marks are the means around their 10% and 90% points. Its count includes its share of the bonds, so a formally empty shell has one too.", "Energies are from the Fermi level, and states are counted down to −12 eV, or −17 for Y 4d, In 5s and In 5p. A shell may have gaps between its marks, so its centre is a mean and needn't be a level. Weight in a distant band can pull a mark far out, and the centre too.", "Densities of states are of both spins, and are converged to about 5%, except beside narrow peaks and in dips. Those at the Fermi level are averaged over about 0.1 eV, so beside a steep edge they take in its tail.", "The rest of the states lies in shells that aren't named, such as most elements' outer s, or in no orbital, as between the atoms. Most metals' empty p shells aren't projected on, so their neighbours' counts and shares take in part of that weight.", "The d shell of Y is wide enough to take in part of the neighbours' states, so its weight in the filled states and at the Fermi level can be too high.", "These states are calculated without spin–orbit coupling, which would split In 5p and Pt 5d."], "values": {"filled_shells": {"Y 4d": {"electrons_per_atom": 2.0, "centre_eV": -2.47, "lower_mark_eV": -5.7, "upper_mark_eV": -0.3}, "Pt 5d": {"electrons_per_atom": 9.0, "centre_eV": -3.32, "lower_mark_eV": -4.1, "upper_mark_eV": -2.2}, "Ag 4d": {"electrons_per_atom": 9.7, "centre_eV": -5.56, "lower_mark_eV": -6.4, "upper_mark_eV": -4.8}, "In 5s": {"electrons_per_atom": 1.2, "centre_eV": -5.92, "lower_mark_eV": -7.9, "upper_mark_eV": -2.0}, "In 5p": {"electrons_per_atom": 2.4, "centre_eV": -2.53, "lower_mark_eV": -5.9, "upper_mark_eV": -0.4}}, "states_at_the_fermi_level_per_eV_per_atom": 0.44, "mean_states_per_eV_per_atom_in_ranges_from_the_fermi_level": {"−1.5 to 0 eV": 0.52, "−0.3 to 0 eV": 0.6, "0 to 0.3 eV": 0.37, "0 to 1.5 eV": 0.37}, "shares_at_the_fermi_level_percent": {"Y 4d": 46, "In 5p": 30, "Pt 5d": 8, "In 5s": 2, "Ag 4d": 1, "the rest": 13}, "states_at_the_fermi_level_per_eV_per_atom_of_its_element": {"Y 4d": 0.61, "Pt 5d": 0.15, "Ag 4d": 0.038, "In 5s": 0.027, "In 5p": 0.4}}, "structure": {"cell": {"a": 7.788, "c": 3.772}, "sites": [["Y", "3f", 0.4104, 0, 0], ["Pt", "2d", "1/3", "2/3", 0.5], ["Ag", "1a", 0, 0, 0], ["In", "3g", 0.7324, 0, 0.5]], "relaxed_in": "r²SCAN", "starting_structure": "a calculated one from the Open Quantum Materials Database"}, "ground_state": {"method": "r²SCAN", "program": "our DFT code", "energy_above_hull_meV_per_atom": 0, "magnetic_order": "none"}, "notes_on_the_results": {"notes": ["Within 1.5 eV of the Fermi level the density of states, per eV and atom and averaged over about 0.1 eV, is highest (0.65) at −0.85 eV. It stays above half of that from −1.68 to +0.28 eV, which reaches beyond those 1.5 eV. Within 1.5 eV of the Fermi level it is lowest (0.23) at +0.75 eV."]}, "run_times": {"this_property": ["Our DFT code, r²SCAN single point with density of states (9 atoms, 360 k-points, 1,700-point k-mesh for the density of states): 28 s on 16 vCPUs (AMD EPYC)."]}}